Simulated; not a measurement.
{"formula": "VS2Br2", "space_group": "P-1", "property": "relaxed structure and formation energy", "method": {"name": "r²SCAN+rVV10", "program": "dft", "known_error": "On layered crystals in our tests, it missed measured formation enthalpies by 0.08 eV per atom and volumes by 1.9% on average. Its competing phases and elements may have used any of our builds. Put on one zero, their energies agreed within 0.13 meV per atom in nine of ten, but about one magnetic run in fifty ended in another state."}, "notes": ["A learned potential took the relaxation's first steps, and DFT finished it. No distortion of lower symmetry was looked for, except any that an order of spins or orbitals brings, so the crystal may be unstable against one.", "The hull is built from a list of measured and predicted phases of these elements, in the same method. Most of those were relaxed by a learned potential and then loosely by DFT, which in a few left the potential's cell as it was.", "In our tests the cohesive energies of 22 transition metals missed by 0.4 eV per atom on average, and a compound carries its elements' errors in proportion.", "A label such as S1 counts that element's sites, in the structure's order.", "The formation energy is relative to bcc V, orthorhombic S₈ and solid Br₂.", "Without a U, the gap in r²SCAN+rVV10 of a compound with moments on an open d shell can be several times too narrow.", "r²SCAN+rVV10 can choose the wrong magnetic order, or give one to a crystal that really has none."], "structure": {"cell": {"a": 6.498, "b": 6.508, "c": 7.081, "alpha": 88.58, "beta": 112.66, "gamma": 120.31}, "sites": [["V", "2i", 0.1347, 0.3681, 0.0013], ["S", "2i", 0.1455, 0.5602, 0.297], ["S", "2i", 0.2012, 0.7363, 0.883], ["Br", "2i", 0.2397, 0.0829, 0.2343], ["Br", "2i", 0.3453, 0.3282, 0.7662]], "relaxed_in": "r²SCAN+rVV10", "before_relaxation": {"source": "a calculated one, made by putting other elements into a structure from the Materials Project or the Crystallography Open Database and relaxing it with the learned potential PET-OMat", "space_group": "P-1", "cell": {"a": 6.455, "b": 6.458, "c": 7.567, "alpha": 90.05, "beta": 111.59, "gamma": 118.94}, "sites": [["V", "2i", 0.1256, 0.3752, 0.0002], ["S", "2i", 0.1451, 0.5637, 0.2824], ["S", "2i", 0.1996, 0.7332, 0.885], ["Br", "2i", 0.2401, 0.0868, 0.2156], ["Br", "2i", 0.35, 0.3221, 0.7842]]}}, "values": {"formation_energy_eV_per_atom": -0.82, "energy_above_hull_meV_per_atom": 26, "cohesive_energy_eV_per_atom": 3.63, "band_gap_eV": 1.44, "gap_is_direct": false, "least_direct_gap_eV": 1.51, "density_g_per_cm3": 3.92, "volume_Å3_per_atom": 23.31, "magnetic_order": "antiferromagnetic", "kind_of_order_is_decided_in_this_method": true, "net_moment_μB_per_formula_unit": 0.0, "dimensions_of_bonding": 2, "is_polar": false, "nearest_neighbours_Å": {"S–S": 1.99, "V–S": 2.4, "V–Br": 2.62}, "neighbours": {"V": "4 S (2 at 2.40, 1 at 2.42 and 1 at 2.43 Å), 4 Br at 2.62 to 2.69 Å and 1 V at 3.00 Å", "S1": "1 S at 1.99 Å and 2 V at 2.42 and 2.43 Å", "S2": "1 S at 1.99 Å and 2 V at 2.40 Å", "Br1": "2 V at 2.63 and 2.69 Å (104° apart)", "Br2": "2 V at 2.62 and 2.68 Å (104° apart)"}, "lowest_mixture_of_other_formulas": [{"formula": "V4S9Br4", "space_group": "P4/nmm", "share_of_atoms": 0.425, "formation_energy_eV_per_atom": -0.895, "structure_is_from": "the Materials Project"}, {"formula": "VBr3", "space_group": "R-3", "share_of_atoms": 0.4, "formation_energy_eV_per_atom": -1.164, "structure_is_by_analogy": true}, {"formula": "S", "share_of_atoms": 0.175}], "energy_above_that_mixture_meV_per_atom": 26}, "notes_on_the_results": {"notes": ["Through its 4 S and 4 Br, V shares a face with 1 V, and edges with 2 V.", "The strongest bonds, judged by their lengths, form layers, and the shortest contact between those is S–Br at 3.63 Å.", "Another structure of this formula, one built by analogy with a form of NbS₂Br₂, in space group C2/m, is level with the crystal, and has nearly the same volume.", "The band gap is indirect, from the zone-boundary point k = (−0.5, 0.5, 0.5) to a point near k = (0.2, 0.4, −0.19). The least direct gap lies at the zone-boundary point k = (0.5, 0, −0.5). Here k is in the reciprocal axes of the conventional cell."]}, "run_times": {"relaxation_and_ground_state": ["r²SCAN+rVV10 single point, 5 runs (10 atoms, 48 k-points): from 7 s (light settings) to 20 s (spin-polarised) on 4 vCPUs (Intel Xeon), summing to 55 s.", "r²SCAN+rVV10 single point, 33 runs (spin-polarised, light settings): from 5 s (20 atoms, 24 k-points) to 37 s (20 atoms, 108 k-points) on 16 vCPUs, summing to 8.6 min.", "r²SCAN+rVV10 relaxation, 4 runs: from 12 s (10 atoms, 48 k-points, 2 steps) to 58 s (20 atoms, 24 k-points, spin-polarised, 9 steps) on 4 vCPUs, summing to 2.2 min.", "r²SCAN+rVV10 relaxation, 3 runs (spin-polarised): from 4 s (20 atoms, 108 k-points, 2 steps) to 9 s (20 atoms, 24 k-points, 8 steps) on one H100 GPU, summing to 18 s.", "r²SCAN+rVV10 relaxation, 7 runs: from 17 s (20 atoms, 48 k-points, 2 steps) to 52 s (20 atoms, 48 k-points, spin-polarised, 8 steps) on 16 vCPUs, summing to 3.3 min.", "r²SCAN+rVV10 single point with band energies, 2 runs (10 atoms, 180 k-points, spin-polarised): 14 s (bands at 30 k-points) and 21 s (bands at 190 k-points) on 16 vCPUs (AMD EPYC).", "r²SCAN+rVV10 single point with band energies (10 atoms, 180 k-points, bands at 89 k-points, spin-polarised): 2.3 min on 4 vCPUs (Intel Xeon Platinum 8175M).", "Together these used 3.7 vCPU-hours and 18 s of an H100."]}}